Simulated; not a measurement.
{"formula": "Sc6NiAl2", "space_group": "P-62m", "property": "relaxed structure and formation energy", "method": {"name": "r²SCAN", "program": "dft", "known_error": "On magnetic metals in our tests, it missed measured formation enthalpies by 0.08 eV per atom and volumes by 2% on average. Its competing phases and elements may have used any of our builds. Put on one zero, their energies agreed within 0.13 meV per atom in nine of ten, but about one magnetic run in fifty ended in another state."}, "notes": ["A learned potential took the relaxation's first steps, and DFT finished it. No distortion of lower symmetry was looked for, except any that an order of spins or orbitals brings, so the crystal may be unstable against one.", "The hull is built from a list of measured and predicted phases of these elements, in the same method. Most of those were relaxed by a learned potential and then loosely by DFT, which in a few left the potential's cell as it was.", "In our tests the cohesive energies of 22 transition metals missed by 0.4 eV per atom on average, and a compound carries its elements' errors in proportion.", "The states at the Fermi level are averaged over about 0.1 eV.", "A label such as Sc1 counts that element's sites, in the structure's order.", "The formation energy is relative to hcp Sc (ferromagnetic in r²SCAN, unlike the real metal; the moments lower that metal by about 40 meV per Sc atom), ferromagnetic fcc Ni and fcc Al.", "Our list of phases has no other structure of this formula, so none was compared.", "r²SCAN can give a metal moments that are too large, or that the real one lacks, and can choose the wrong order."], "values": {"formation_energy_eV_per_atom": -0.353, "energy_above_hull_meV_per_atom": 23, "cohesive_energy_eV_per_atom": 4.35, "band_gap_eV": 0.0, "states_at_fermi_level_per_eV_per_atom": 0.73, "unenhanced_sommerfeld_coefficient_mJ_per_K2_per_mol_of_atoms": 1.72, "density_g_per_cm3": 3.36, "volume_Å3_per_atom": 21.01, "magnetic_order": "ferromagnetic", "kind_of_order_is_decided_in_this_method": true, "net_moment_μB_per_formula_unit": 3.13, "dimensions_of_bonding": 3, "is_polar": false, "nearest_neighbours_Å": {"Sc–Ni": 2.6, "Sc–Al": 2.98}, "neighbours": {"Sc1": "4 Al at 2.98 Å, 1 Ni at 3.18 Å and 8 Sc (4 at 3.26, 2 at 3.33 and 2 at 3.42 Å)", "Sc2": "2 Ni at 2.60 Å (82° apart), 2 Al at 3.08 Å and 10 Sc at 3.26 to 3.42 Å", "Ni": "9 Sc (6 at 2.60 and 3 at 3.18 Å)", "Al": "9 Sc (6 at 2.98 and 3 at 3.08 Å)"}, "shortest_distances_of_other_pairs_Å": {"Ni–Ni": 3.42, "Al–Al": 3.42}, "lowest_mixture_of_other_formulas": [{"formula": "Sc4NiAl", "space_group": "F-43m", "share_of_atoms": 0.667, "formation_energy_eV_per_atom": -0.375, "structure_is_from": "Alexandria"}, {"formula": "Sc2Al", "space_group": "P6_3/mmc", "share_of_atoms": 0.333, "formation_energy_eV_per_atom": -0.376, "structure_is_from": "the Materials Project"}], "energy_above_that_mixture_meV_per_atom": 23}, "structure": {"cell": {"a": 7.993, "c": 3.418}, "sites": [["Sc", "3f", 0.398, 0, 0], ["Sc", "3g", 0.7549, 0, 0.5], ["Ni", "1a", 0, 0, 0], ["Al", "2d", "1/3", "2/3", 0.5]], "relaxed_in": "r²SCAN", "before_relaxation": {"source": "a calculated one from the Open Quantum Materials Database", "space_group": "P-62m", "cell": {"a": 8.014, "c": 3.373}, "sites": [["Sc", "3f", 0.3944, 0, 0], ["Sc", "3g", 0.7506, 0, 0.5], ["Ni", "1a", 0, 0, 0], ["Al", "2d", "1/3", "2/3", 0.5]]}}, "notes_on_the_results": {"notes": ["The relaxed crystal is itself among the listed phases, one from OQMD."]}, "run_times": {"relaxation_and_ground_state": ["The learned potential PET-OMat, first guess at the structure, which DFT may not use (9 atoms): 11 s on 4 vCPUs (AMD EPYC).", "r²SCAN single point, 7 runs (9 atoms): from 14 s (300 k-points, light settings) to 1.8 min (300 k-points, spin-polarised, light settings) on 4 vCPUs (AMD EPYC), summing to 4.3 min.", "r²SCAN single point, 4 runs (spin-polarised): from 21 s (9 atoms, 735 k-points) to 83 s (18 atoms, 360 k-points) on 16 vCPUs (AMD EPYC), summing to 2.6 min.", "r²SCAN relaxation, 2 runs (spin-polarised, 5 steps): 22 s (9 atoms, 275 k-points) and 55 s (18 atoms, 96 k-points) on 16 vCPUs (AMD EPYC).", "r²SCAN single point (18 atoms, 150 k-points, spin-polarised, light settings): 93 s on 16 vCPUs (AMD EPYC).", "r²SCAN single point with band energies (9 atoms, 720 k-points, bands at 140 k-points, spin-polarised): 36 s on 16 vCPUs (AMD EPYC).", "Together these used 1.9 vCPU-hours."]}}